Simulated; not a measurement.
{"formula": "LaAlUO6", "space_group": "P-31c", "property": "band gap", "method": {"name": "HSE06, without phonons or spin–orbit coupling, but for the values that name the coupling", "program": "dft", "known_error": "In our three tests on gaps that end in an empty f level, HSE06 without spin–orbit coupling lay 0 to 1.1 eV above the measured optical gap."}, "notes": ["The change that spin–orbit coupling makes to the gap is from HSE06 made self-consistent with it."], "values": {"band_gap_eV": 3.74, "gap_type": "direct", "valence_top_at": "Γ", "conduction_bottom_at": "Γ", "least_direct_gap_eV": 3.74, "band_gap_with_spin_orbit_eV": 3.54, "gap_type_with_spin_orbit": "indirect, but nearly direct", "least_direct_gap_with_spin_orbit_eV": 3.56}, "structure": {"cell": {"a": 5.296, "c": 10.363}, "sites": [["La", "2b", 0, 0, 0], ["Al", "2c", "1/3", "2/3", 0.25], ["U", "2d", "2/3", "1/3", 0.25], ["O", "12i", 0.022, 0.3769, 0.1457]], "relaxed_in": "r²SCAN", "starting_structure": "a calculated one from the Alexandria database"}, "ground_state": {"method": "r²SCAN", "program": "dft", "energy_above_hull_meV_per_atom": 79, "band_gap_eV": 2.16, "band_gap_with_spin_orbit_eV": 1.92, "magnetic_order": "none"}, "run_times": {"this_property": ["HSE06 single point with band energies, 2 runs (18 atoms): 57 s (32 k-points, bands at 1 k-point) and 2.3 min (48 k-points, bands at 3 k-points) on 16 vCPUs (Intel Xeon).", "HSE06+SOC single point with band energies (18 atoms, 32 k-points, bands at 1 k-point): 3.4 min on 32 vCPUs (Intel Xeon).", "Together these used 2.6 vCPU-hours."]}}